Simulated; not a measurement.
{"formula": "CuAgAu4Zn2", "space_group": "R-3m", "property": "plasma frequency and Fermi velocity", "method": {"name": "r²SCAN", "program": "The DFT code and BoltzTraP2 26.3.1", "known_error": "In our tests on 28 metals, its plasma frequencies missed the measured ones by 13% in the median and were mostly too high, most of all in the magnets Fe and FeSn, at 1.7 and 2.6 times the measured."}, "notes": ["BoltzTraP2 interpolated the bands from 1248 irreducible k-points. The sums over the Fermi surface are at 300 K, without spin–orbit coupling. The plasma frequency is Drude's, unscreened. All electrons are taken to have one mean free path λ, which isn't calculated. Correlations that make electrons heavier are left out."], "values": {"plasma_frequency_eV": 8.21, "rms_fermi_velocity_1e5_m_per_s": 12.7, "resistivity_times_mean_free_path_1e-16_ohm_m2": 9.57, "lowest_plasma_frequency_eV": 7.11, "highest_plasma_frequency_eV": 8.7, "resistivity_times_mean_free_path_along_best_axis_1e-16_ohm_m2": 8.69, "resistivity_times_mean_free_path_along_worst_axis_1e-16_ohm_m2": 12.0}, "structure": {"cell": {"a": 4.453, "c": 22.109}, "sites": [["Cu", "3a", 0, 0, 0], ["Ag", "3b", 0, 0, 0.5], ["Au", "6c", 0, 0, 0.1176], ["Au", "6c", 0, 0, 0.3696], ["Zn", "6c", 0, 0, 0.2473]], "relaxed_in": "r²SCAN", "starting_structure": "a calculated one from the Alexandria database"}, "ground_state": {"method": "r²SCAN", "program": "dft", "energy_above_hull_meV_per_atom": 23, "magnetic_order": "none"}, "notes_on_the_results": {"notes": ["The plasma frequency is 8.70 eV in the ab plane and 7.11 along c, with a root mean square of 8.21. On their own k-mesh, these sums have 0.25 states per eV and atom at the Fermi level.", "The resistivity times λ is 8.69 × 10⁻¹⁶ Ω m² in the ab plane and 12.0 along c, with a harmonic mean of 9.57."]}, "run_times": {"this_property": ["r²SCAN single point with band energies, 2 runs (8 atoms, 392 k-points): 18 s (bands at 88 k-points) and 25 s (bands at 169 k-points) on 4 vCPUs (AMD EPYC).", "r²SCAN single point with band energies, 6 runs (8 atoms, 392 k-points): from 12 s (bands at 624 k-points) to 17 s (bands at 512 k-points) on 16 vCPUs (AMD EPYC), summing to 86 s.", "BoltzTraP2, band interpolation and Boltzmann transport, 4 runs (8 atoms, 6 bands): from 12 s (88 irreducible k-points) to 20 s (1,248 irreducible k-points) on 4 vCPUs (AMD EPYC), summing to 63 s.", "Together these used 30 vCPU-minutes."]}}